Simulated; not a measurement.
{"formula": "CsHI3", "space_group": "P-1", "property": "relaxed structure and formation energy", "method": {"name": "r²SCAN+rVV10", "program": "dft"}, "notes": ["The values with spin–orbit coupling rest on a further run, with no atom moved. All the others leave it out.", "The hull is built from a list of measured and predicted phases of these elements, in the same method. Most of those were relaxed by a learned potential and then loosely by DFT, which in a few left the potential's cell as it was.", "The formation energy leaves out zero-point energy, which matters with so much hydrogen.", "A label such as I1 counts that element's sites, in the structure's order.", "The formation energy is relative to bcc Cs, H₂ molecules and solid I₂.", "The gap of a halide in r²SCAN+rVV10 is typically 25 to 35% too narrow, by our tests.", "With spin–orbit coupling a gap in r²SCAN+rVV10 is usually too narrow, so it needn't be nearer the real one than the gap without."], "caution": "Some of these results are doubtful; see the notes after them.", "structure": {"cell": {"a": 7.215, "b": 6.552, "c": 9.259, "alpha": 90.49, "beta": 94.84, "gamma": 111.22}, "sites": [["Cs", "2i", 0.1413, 0.3098, 0.2815], ["H", "2i", -0.035, 0.2437, 0.8432], ["I", "2i", 0.2414, 0.8372, 0.0548], ["I", "2i", 0.2103, 0.3212, 0.7111], ["I", "2i", 0.3972, 0.7997, 0.5635]], "relaxed_in": "r²SCAN+rVV10", "before_relaxation": {"source": "a calculated one from the Alexandria database", "space_group": "P-1", "cell": {"a": 7.183, "b": 8.458, "c": 10.398, "alpha": 102.77, "beta": 91.16, "gamma": 113.23}, "sites": [["Cs", "2i", 0.1499, 0.3081, 0.3057], ["H", "2i", 0.0964, 0.3298, 0.8186], ["I", "2i", 0.0403, 0.8146, 0.0895], ["I", "2i", 0.2642, 0.5047, 0.6895], ["I", "2i", 0.4225, 0.8502, 0.556]]}}, "values": {"formation_energy_eV_per_atom": -0.727, "energy_above_hull_meV_per_atom": 37, "cohesive_energy_eV_per_atom": 2.22, "band_gap_eV": 2.06, "gap_is_direct": false, "least_direct_gap_eV": 2.14, "density_g_per_cm3": 4.21, "volume_Å3_per_atom": 40.62, "magnetic_order": "none", "formation_energy_with_spin_orbit_eV_per_atom": -0.717, "band_gap_with_spin_orbit_eV": 1.93, "least_direct_gap_with_spin_orbit_eV": 2.01, "dimensions_of_bonding": 3, "is_polar": false, "nearest_neighbours_Å": {"H–I": 1.75, "I–I": 2.83, "Cs–I": 3.82}, "neighbours": {"Cs": "10 I at 3.82 to 4.42 Å [1 more I at 5.02 Å]", "H": "2 I at 1.75 and 2.15 Å (176° apart)", "I1": "1 H at 1.75 Å and 3 Cs (1 at 3.85, 1 at 3.93 and 1 at 4.03 Å)", "I2": "1 H at 2.15 Å, 1 I at 3.29 Å and 4 Cs at 3.96 to 4.42 Å", "I3": "2 I at 2.83 and 3.29 Å (173° apart) and 3 Cs (1 at 3.82, 1 at 3.91 and 1 at 4.08 Å)"}, "lowest_mixture_of_other_formulas": [{"formula": "CsI3", "space_group": "Pnma", "share_of_atoms": 0.8, "formation_energy_eV_per_atom": -0.954, "structure_is_from": "the Materials Project"}, {"formula": "H2", "space_group": "I4/mmm", "share_of_atoms": 0.2, "formation_energy_eV_per_atom": -0.004, "structure_is_from": "the Materials Project"}], "energy_above_that_mixture_meV_per_atom": 37}, "notes_on_the_results": {"notes": ["DFT reaches this structure both by itself and after a learned potential has taken the relaxation's first steps. No distortion of lower symmetry was looked for, except any that an order of spins or orbitals brings, so the crystal may be unstable against one.", "The crystal's relaxation moved far from the starting structure.", "No moments survive from a start with parallel spins.", "The band gap is indirect, from a point near k = (0.12, 0.05, −0.11) to the zone-boundary point k = (−0.5, 0.5, 0.5). The least direct gap lies at a point near k = (0.06, 0.11, −0.14). Here k is in the reciprocal axes of the conventional cell."], "on_the_method": {"known_error": "On compounds with a large volume per atom in our tests, it missed measured formation enthalpies by 0.06 eV per atom and volumes by 1.7% on average. Its competing phases and elements may have used any of our builds. Put on one zero, their energies agreed within 0.13 meV per atom in nine of ten, but about one magnetic run in fifty ended in another state."}}, "run_times": {"relaxation_and_ground_state": ["The learned potential PET-MAD, first guess at the structure, which DFT may not use (10 atoms): 27 s on 4 vCPUs (Intel Xeon).", "r²SCAN+rVV10 single point, 2 runs (10 atoms, 24 k-points, spin-polarised): 8 to 15 s each on 16 vCPUs (Intel Xeon).", "r²SCAN+rVV10 single point (10 atoms, 18 k-points): 12 s on 4 vCPUs (Intel Xeon).", "r²SCAN+rVV10 relaxation, 5 runs (10 atoms): from 4 s (18 k-points, 2 steps) to 24 s (24 k-points, 9 steps) on 16 vCPUs (Intel Xeon), summing to 88 s.", "r²SCAN+rVV10 single point with band energies, 4 runs (10 atoms, 24 k-points): from 5 s (bands at 30 k-points) to 17 s (bands at 82 k-points) on 16 vCPUs (Intel Xeon), summing to 50 s.", "r²SCAN+rVV10 single point with band energies, 2 runs (10 atoms, 24 k-points, bands at 15 k-points): 16 to 19 s each on 4 vCPUs (Intel Xeon).", "r²SCAN+rVV10+SOC single point with band energies, 2 runs (10 atoms, 18 k-points): 7 s (bands at 14 k-points) and 37 s (with a search for the band edges over many further k-points) on 16 vCPUs.", "Together these used 60 vCPU-minutes."]}}